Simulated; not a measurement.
{"formula": "BaPdSn3", "space_group": "I4mm", "property": "core-level binding energy in X-ray photoemission", "of": {"line": "Pd 3d5/2"}, "method": {"name": "HSE06 without the valence electrons' spin–orbit coupling, with a core electron lifted to the Fermi level on one atom in a supercell of 40 atoms, and the valence electrons relaxed (ΔSCF)", "program": "dft", "known_error": "In our tests without moments, this calculation in HSE06 put 15 measured lines of elements past Ti too low by 0.4 to 2.8 eV, so only differences between one element's crystals should be set against measurements."}, "notes": ["The energies are the calculation's own, with no measured line to set their scale. In the supercell, the DFT code's search for a lower state of the electrons was off. Satellites, vibrations and surfaces are left out."], "structure": {"cell": {"a": 4.934, "c": 11.219}, "sites": [["Ba", "2a", 0, 0, 0], ["Pd", "2a", 0, 0, 0.3501], ["Sn", "2a", 0, 0, 0.588], ["Sn", "4b", 0, 0.5, 0.2504]], "relaxed_in": "r²SCAN", "starting_structure": "a calculated one from the Materials Project"}, "values": {"binding_energy_from_the_fermi_level_eV": 334.39, "counted_from": "the Fermi level"}, "ground_state": {"method": "r²SCAN", "program": "dft", "energy_above_hull_meV_per_atom": 0, "magnetic_order": "none"}, "notes_on_the_results": {"notes": ["The same calculation in plain r²SCAN gives 336.72 eV. Part of that difference is the core's own, and alike in all of the element's crystals."]}, "run_times": {"this_property": ["HSE06 single point (5 atoms, 256 k-points): 37 s on 16 vCPUs (AMD EPYC).", "HSE06 ΔSCF core-level binding energy from a ground state and a spin-polarised core-hole run (40 atoms, 32 k-points): 41 min on 32 vCPUs (Intel Xeon).", "r²SCAN single point (5 atoms, 256 k-points): 12 s on 4 vCPUs (AMD EPYC).", "r²SCAN ΔSCF core-level binding energy from a ground state and a spin-polarised core-hole run (40 atoms, 32 k-points): 3.0 min on 16 vCPUs (AMD EPYC).", "Together these used 23 vCPU-hours."]}}